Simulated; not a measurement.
{"formula": "Ba2Rh4Sn3Bi", "space_group": "P-4m2", "property": "magnetic ground state among collinear orders", "method": {"name": "r²SCAN", "program": "dft", "known_error": "On metals with no moment on V to Ni or in an f shell in our tests, it told rightly whether a magnet has a net moment or is an antiferromagnet in 4 of 7, gave moments to 7 of 18 that have no magnetic order, and made weak magnets' moments several times too large. Its competing phases and elements may have used any of our builds. Put on one zero, their energies agreed within 0.13 meV per atom in nine of ten, but about one magnetic run in fifty ended in another state."}, "notes": ["The moments are spins alone, and a site's is that within a sphere whose radius is about 0.4 of its atom's shortest bond.", "A label such as Rh1 counts that element's sites, in the structure's order.", "The values with spin–orbit coupling rest on a further run, with no atom moved and the spins started along c. All the others leave it out.", "The polarisation is averaged over about 0.1 eV."], "caution": "Some of these results are doubtful; see the notes after them.", "values": {"magnetic_order": "ferromagnetic", "kind_of_order_is_decided_in_this_method": false, "net_moment_μB_per_formula_unit": 0.32, "magnetisation_T": 0.016, "site_moments_μB": {"Rh1": 0.16, "Rh2": 0.15}, "spin_polarisation_at_fermi_level_percent": 16, "with_spin_orbit": {"sizes_of_spin_moments_μB": {"Rh": {"from": 0.01, "to": 0.17}}, "net_spin_moment_μB_per_formula_unit": 0.31}, "without_it_on_the_same_k_points": {"sizes_of_spin_moments_μB": {"Rh": {"from": 0.01, "to": 0.17}}, "net_spin_moment_μB_per_formula_unit": 0.31}, "list_of_orders": [{"order": "parallel spins", "energy_meV_per_magnetic_atom": 0}, {"order": "spins opposed in all of the Rh1–Rh1 pairs at 10.67 Å", "energy_meV_per_magnetic_atom": 0.6}, {"order": "no moments", "energy_meV_per_magnetic_atom": 4.9}]}, "structure": {"cell": {"a": 4.721, "c": 10.674}, "sites": [["Ba", "2g", 0, 0.5, 0.2427], ["Rh", "1a", 0, 0, 0], ["Rh", "1b", 0.5, 0.5, 0], ["Rh", "2g", 0, 0.5, 0.6295], ["Sn", "1c", 0.5, 0.5, 0.5], ["Sn", "2g", 0, 0.5, 0.882], ["Bi", "1d", 0, 0, 0.5]], "relaxed_in": "r²SCAN", "starting_structure": "a calculated one from the Alexandria database"}, "ground_state": {"method": "r²SCAN", "program": "dft", "energy_above_hull_meV_per_atom": 76}, "notes_on_the_results": {"notes": ["By their coarse meshes of k-points, the list's energies can be several meV off.", "The magnetic order is undecided, since the lowest states are too close to rank with confidence. One of them has opposed spins and no net moment, and the values are for another. DFT often gives a metal weak moments that the real one lacks, so this one's may not be real.", "This is the lowest state found from 12 collinear starts. The list's distances and energies, per magnetic atom, are from rougher runs with fewer k-points, on the structure relaxed from parallel spins. With the full k-points, and relaxed only where that promised a gain, the best other state lies 0.3 meV per magnetic atom higher. The atoms that count as magnetic here are half of the Rh."]}}